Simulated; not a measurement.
{"material": "amorphous SiO₂/largely crystalline HfO₂ with an oxide layer of 75% Gd and 25% Dy", "family": "dipole layers between amorphous silica and largely crystalline hafnia", "design": {"dopant": "Dy", "codopant": "Gd", "share": 75}, "added_cations_1e14_per_cm2": {"Dy": 1.81, "Gd": 5.44}, "method": "Learned potentials made this structure. NEP89 quenched the two films, and PET-MAD relaxed them, and then, with every mass set to 25 u, melted the middle of the stack at 5000 K, held it at 3200 K for 4.5 ps, cooled it to 1400 K in 9 ps and then to 100 K, and relaxed it. r²SCAN in VASP at 420 eV (PAW, Γ point, dipole correction) then relaxed it for up to 12 steps, towards 0.12 eV/Å. Atoms tagged 0 stayed where the potentials put them, and those tagged 2 moved as one body. A threshold shift is the vacuum step of a blank, which is the same stack with a layer of HfO₂, less this stack's. The learned potential is poor for open 4f shells, so it melted Y in place of Dy, and only the DFT relaxation tells the two apart. There Dy is trivalent, with its 4f electrons held in the core, so their levels are left out of the gap. The learned potential is poor for open 4f shells, so it melted Y in place of Gd, and only the DFT relaxation tells the two apart. There Gd is trivalent, with its 4f electrons held in the core, so their levels are left out of the gap. Our DFT code has no PAW file of Eu, Gd or Yb with 4f in the core, so VASP calculated these cells. The undoped ones are our DFT code's.", "check_against_measurements": "This method missed its check: for six elements, differences between mean shifts were 0.32 V off, where 0.25 was allowed and predicting no change gives 0.44. That supports a large change's direction, and not its size. The other quantities are unchecked. Measured with Dy alone, in other stacks: about −0.25 V from a 1 nm cap, of which an unknown share reached the interface (Van Elshocht et al., Journal of Vacuum Science and Technology B 27, 209, 2009). Measured with Gd alone, in other stacks: about −0.35 V from a cap of unknown dose, though +0.11 V without the gate's silicon overlayer (Caraveo-Frescas et al., Applied Physics Letters, 2012).", "limits": "There is no silicon channel, gate metal or fixed charge, and the layer was put at the interface by hand. The potentials have no explicit long-range electrostatics. PET-MAD's energies favour large dipoles more than r²SCAN's do, so it probably exaggerates differences between layers. The slab's free faces can set its gap. The melt's height is fixed by an assumed volume for each oxide, which the added thickness mostly repeats.", "note": "This is one small glass. Its step scatters from glass to glass by 0.6 to 1.2 V, depending on the layer, so only the mean of many is a prediction. A state's shares are of its weight inside VASP's PAW spheres, and another division would give other shares.", "caution": "Some of these results are doubtful; see the notes after them.", "zero_of_the_shifts": "The blank only adds HfO₂ to HfO₂, which should shift nothing, yet its vacuum step lies 0.26 ± 0.05 V from that of the stack with no layer, for an unknown cause. So the zero of these shifts is unsure by about that much, and those from the blank were mostly more negative than the measured ones.", "threshold_shift_of_all_cells_V": {"mean": -0.475, "standard_error": 0.069, "cells": 128, "mean_from_the_stack_with_no_layer": -0.21}, "r2SCAN": {"vacuum_step_hafnia_less_silica_eV": -1.815, "slab_gap_eV": 4.17, "highest_filled_state_shares": {"O": 0.95, "Si": 0.01, "Hf": 0.0, "Gd": 0.01, "Dy": 0.03}, "lowest_empty_state_shares": {"O": 0.15, "Si": 0.0, "Hf": 0.85, "Gd": 0.0, "Dy": 0.0}, "threshold_shift_V": 0.799, "largest_force_left_eV_per_angstrom": 0.103, "dopants": {"Dy": {"effective_coordination_number": 4.73, "oxygen_bond_angstrom": 2.21, "share_of_its_oxygens_on_Si": 0.44, "share_of_its_oxygens_on_Hf": 0.56}, "Gd": {"effective_coordination_number": 5.37, "oxygen_bond_angstrom": 2.301, "share_of_its_oxygens_on_Si": 0.54, "share_of_its_oxygens_on_Hf": 0.46}}, "Si_O_Si_bridges": 39, "oxygens_on_one_Si": 18, "O_O_bonds": 0}, "structure_from_the_learned_potentials": {"cell_angstrom": [10.5, 10.5, 29.0], "elements": "O Si O O O Si Si Si Si O O Si O O O O Si O O O O O O Si O Si O O O O O Si O O O O Si O O Si O O Si O Si Si O O O Si Si Si Si O Si Si O Si O O O Si Si O O O O O O O O O O Hf O O O Hf Hf Hf O O O Hf O O O O Hf Hf Hf Hf O Hf Hf O O O O O Hf Hf O O O Hf Hf Hf O O O O O O O Hf O O O O O O O Hf O O Hf Hf Hf O O Hf O O O O Hf O O O O O O Hf Gd Gd Dy O O O O O O Dy O O O Gd O Gd Gd Gd O O", "tags": "10011101111111000001100011010111011110101011100001010001110100000111000122221112212121111111212211222121222122221112111221121212211122112211221211111111111111111111", "positions_angstrom": [[5.396, 8.82, 9.229], [4.524, 10.298, 5.67], [1.972, 4.996, 6.216], [3.387, 0.108, 9.657], [1.472, 3.772, 9.772], [3.366, 1.301, 10.816], [3.104, 3.962, 6.786], [0.734, 3.145, 11.059], [6.302, 7.764, 10.038], [0.76, 8.473, 10.226], [0.343, 4.544, 11.868], [9.913, 5.919, 11.809], [1.791, 1.79, 11.309], [7.23, 4.159, 10.631], [4.598, 0.019, 7.308], [3.506, 0.895, 5.006], [0.924, 6.164, 6.681], [7.426, 4.479, 6.063], [9.435, 8.549, 8.38], [5.615, 2.894, 16.446], [5.37, 7.086, 11.236], [1.912, 10.171, 6.611], [0.801, 6.593, 8.25], [9.848, 1.529, 6.014], [1.689, 1.924, 13.864], [8.984, 1.198, 15.189], [3.828, 8.836, 5.446], [7.12, 0.803, 11.69], [4.62, 3.964, 6.119], [3.455, 7.146, 18.395], [3.506, 5.226, 10.833], [10.389, 7.514, 9.244], [3.237, 8.404, 7.964], [4.21, 0.824, 12.054], [10.006, 6.343, 17.936], [9.944, 2.214, 11.364], [1.264, 8.28, 11.767], [7.57, 10.186, 7.263], [9.251, 2.108, 13.854], [2.565, 8.672, 6.49], [9.237, 9.963, 12.224], [9.697, 3.078, 6.421], [2.948, 2.014, 14.84], [2.748, 7.637, 11.625], [3.879, 6.517, 11.742], [2.15, 1.126, 5.89], [9.974, 0.565, 7.327], [9.91, 5.659, 6.297], [6.497, 2.114, 6.65], [3.089, 4.078, 9.757], [7.138, 0.727, 6.08], [8.091, 10.158, 11.071], [8.919, 4.444, 6.769], [8.658, 4.427, 8.387], [4.135, 9.626, 8.593], [7.265, 4.853, 9.206], [7.446, 8.662, 10.766], [5.476, 3.382, 14.908], [6.092, 4.233, 8.265], [1.33, 9.65, 12.589], [2.488, 2.455, 6.785], [8.942, 10.105, 8.145], [6.124, 3.7, 6.722], [1.508, 7.546, 6.007], [8.492, 1.073, 5.235], [6.953, 6.497, 9.265], [8.679, 0.181, 9.639], [9.676, 6.445, 10.263], [3.309, 4.565, 8.251], [6.03, 0.002, 5.134], [0.724, 1.404, 5.157], [3.861, 2.696, 10.104], [3.655, 2.704, 22.176], [5.405, 3.82, 22.457], [0.158, 5.23, 21.975], [5.398, 5.191, 23.926], [3.979, 1.844, 19.176], [7.31, 10.492, 19.834], [7.098, 5.418, 19.924], [7.158, 1.237, 23.566], [7.156, 10.481, 21.984], [9.241, 1.074, 19.522], [1.904, 10.441, 23.938], [5.399, 3.051, 18.452], [7.152, 7.954, 22.167], [5.414, 9.569, 20.24], [2.0, 9.346, 20.395], [8.116, 7.009, 15.0], [1.461, 7.05, 17.632], [3.58, 0.001, 19.756], [0.0, 5.166, 19.83], [0.324, 0.873, 12.896], [3.643, 5.231, 21.975], [8.735, 2.698, 18.456], [8.909, 3.819, 22.46], [8.902, 5.194, 23.927], [1.697, 0.742, 18.683], [5.546, 4.036, 20.31], [8.91, 10.442, 23.936], [5.406, 10.442, 23.94], [5.403, 9.072, 22.467], [3.481, 5.642, 19.837], [3.652, 10.48, 21.983], [6.843, 1.686, 18.953], [0.158, 2.704, 22.177], [3.649, 6.482, 23.56], [1.906, 3.822, 22.463], [0.301, 10.253, 19.735], [0.157, 10.482, 21.979], [0.151, 7.956, 22.17], [5.409, 2.384, 23.986], [1.898, 7.634, 23.99], [8.753, 3.942, 20.316], [4.064, 9.675, 17.981], [3.864, 4.404, 18.302], [3.657, 1.235, 23.566], [8.893, 6.515, 20.25], [7.206, 6.785, 18.332], [1.539, 6.468, 19.655], [1.908, 2.384, 23.994], [5.403, 7.632, 23.988], [6.278, 2.545, 13.791], [8.954, 9.212, 20.344], [7.15, 6.485, 23.556], [10.229, 0.086, 14.915], [7.148, 5.23, 21.971], [5.332, 7.967, 18.33], [8.903, 9.072, 22.463], [0.157, 1.233, 23.567], [5.35, 6.632, 19.957], [4.212, 6.263, 13.303], [8.89, 7.858, 18.762], [7.159, 2.705, 22.173], [8.899, 7.634, 23.987], [5.389, 7.077, 16.514], [1.906, 4.072, 20.303], [1.901, 9.072, 22.464], [3.651, 7.955, 22.176], [6.622, 8.742, 13.445], [5.959, 4.949, 14.843], [1.902, 5.192, 23.937], [8.907, 2.385, 23.993], [0.141, 8.897, 18.234], [0.151, 6.486, 23.56], [3.613, 6.255, 15.492], [2.077, 3.01, 18.219], [8.671, 8.946, 14.203], [2.337, 1.993, 16.349], [3.849, 3.372, 14.593], [8.509, 5.636, 12.539], [0.257, 7.177, 12.515], [10.493, 3.665, 18.423], [7.258, 4.204, 18.186], [7.257, 5.773, 16.425], [2.289, 8.081, 16.064], [7.279, 9.224, 18.323], [7.667, 0.259, 14.975], [2.506, 10.209, 16.523], [8.975, 2.003, 16.596], [7.891, 2.876, 12.186], [6.613, 6.604, 13.273], [5.726, 0.296, 13.496], [1.976, 5.443, 16.665], [3.836, 0.618, 14.9]]}, "structure_after_r2SCAN": {"cell_angstrom": [10.5, 10.5, 29.0], "elements": "O Si O O O Si Si Si Si O O Si O O O O Si O O O O O O Si O Si O O O O O Si O O O O Si O O Si O O Si O Si Si O O O Si Si Si Si O Si Si O Si O O O Si Si O O O O O O O O O O Hf O O O Hf Hf Hf O O O Hf O O O O Hf Hf Hf Hf O Hf Hf O O O O O Hf Hf O O O Hf Hf Hf O O O O O O O Hf O O O O O O O Hf O O Hf Hf Hf O O Hf O O O O Hf O O O O O O Hf Gd Gd Dy O O O O O O Dy O O O Gd O Gd Gd Gd O O", "tags": "10011101111111000001100011010111011110101011100001010001110100000111000122221112212121111111212211222121222122221112111221121212211122112211221211111111111111111111", "positions_angstrom": [[5.409, 8.84, 9.226], [4.524, 10.298, 5.67], [1.972, 4.996, 6.216], [3.374, 0.086, 9.653], [1.489, 3.666, 9.694], [3.4, 1.27, 10.804], [3.104, 3.962, 6.786], [0.793, 3.067, 11.015], [6.327, 7.755, 9.975], [0.794, 8.451, 10.218], [0.503, 4.49, 11.817], [10.038, 5.834, 11.782], [1.829, 1.733, 11.289], [7.192, 4.257, 10.652], [4.598, 0.019, 7.308], [3.506, 0.895, 5.006], [0.924, 6.164, 6.681], [7.426, 4.479, 6.063], [9.435, 8.549, 8.38], [5.898, 2.754, 16.435], [5.41, 7.016, 11.147], [1.912, 10.171, 6.611], [0.801, 6.593, 8.25], [9.848, 1.529, 6.014], [1.787, 1.843, 13.809], [9.072, 1.059, 15.15], [3.828, 8.836, 5.446], [7.168, 0.729, 11.661], [4.62, 3.964, 6.119], [3.9, 7.018, 18.511], [3.484, 5.176, 10.822], [10.395, 7.51, 9.242], [3.237, 8.404, 7.964], [4.254, 0.796, 12.036], [10.514, 6.118, 18.005], [9.989, 2.17, 11.347], [1.335, 8.236, 11.742], [7.57, 10.186, 7.263], [9.304, 2.006, 13.833], [2.565, 8.672, 6.49], [9.3, 9.884, 12.185], [9.697, 3.078, 6.421], [3.024, 1.838, 14.809], [2.83, 7.615, 11.599], [3.935, 6.462, 11.697], [2.15, 1.126, 5.89], [9.974, 0.565, 7.327], [9.91, 5.659, 6.297], [6.497, 2.114, 6.65], [3.095, 4.034, 9.734], [7.138, 0.727, 6.08], [8.149, 10.096, 11.048], [8.919, 4.444, 6.769], [8.658, 4.427, 8.387], [4.135, 9.626, 8.593], [7.264, 4.877, 9.188], [7.489, 8.616, 10.718], [5.614, 3.214, 14.911], [6.092, 4.233, 8.265], [1.395, 9.595, 12.579], [2.488, 2.455, 6.785], [8.942, 10.105, 8.145], [6.124, 3.7, 6.722], [1.508, 7.546, 6.007], [8.492, 1.073, 5.235], [6.99, 6.523, 9.16], [8.711, 0.18, 9.636], [9.713, 6.416, 10.268], [3.309, 4.565, 8.251], [6.03, 0.002, 5.134], [0.724, 1.404, 5.157], [3.889, 2.668, 10.093], [4.148, 2.476, 22.134], [5.898, 3.592, 22.415], [0.651, 5.003, 21.933], [5.891, 4.963, 23.884], [4.441, 1.638, 19.138], [7.8, 10.268, 19.798], [7.568, 5.198, 19.887], [7.65, 1.01, 23.524], [7.648, 10.253, 21.942], [9.708, 0.824, 19.439], [2.397, 10.213, 23.896], [5.868, 2.829, 18.467], [7.645, 7.727, 22.125], [5.895, 9.338, 20.208], [2.481, 9.134, 20.369], [8.27, 6.839, 14.93], [1.931, 6.867, 17.74], [4.055, -0.201, 19.731], [0.466, 4.937, 19.805], [0.382, 0.795, 12.882], [4.136, 5.003, 21.933], [9.17, 2.486, 18.444], [9.401, 3.591, 22.418], [9.394, 4.966, 23.885], [2.186, 0.522, 18.7], [6.049, 3.798, 20.303], [9.403, 10.214, 23.894], [5.898, 10.214, 23.898], [5.895, 8.844, 22.425], [3.958, 5.451, 19.85], [4.145, 10.252, 21.941], [7.304, 1.468, 18.961], [0.65, 2.476, 22.136], [4.141, 6.254, 23.518], [2.398, 3.594, 22.421], [0.779, 10.037, 19.716], [0.65, 10.254, 21.937], [0.644, 7.728, 22.128], [5.902, 2.156, 23.944], [2.39, 7.407, 23.948], [9.226, 3.719, 20.29], [4.543, 9.483, 17.966], [4.408, 4.26, 18.319], [4.149, 1.007, 23.524], [9.338, 6.291, 20.229], [7.676, 6.558, 18.268], [2.005, 6.246, 19.731], [2.401, 2.156, 23.952], [5.896, 7.404, 23.946], [6.358, 2.402, 13.753], [9.434, 8.979, 20.308], [7.643, 6.257, 23.514], [10.304, -0.038, 14.809], [7.641, 5.002, 21.929], [5.795, 7.767, 18.348], [9.396, 8.844, 22.421], [0.65, 1.005, 23.525], [5.849, 6.406, 19.939], [4.321, 6.163, 13.238], [9.346, 7.617, 18.745], [7.652, 2.477, 22.131], [9.391, 7.406, 23.945], [5.721, 6.849, 16.561], [2.386, 3.86, 20.278], [2.394, 8.844, 22.422], [4.143, 7.727, 22.134], [6.751, 8.578, 13.386], [6.065, 4.798, 14.799], [2.395, 4.964, 23.895], [9.399, 2.157, 23.951], [0.621, 8.676, 18.222], [0.644, 6.258, 23.518], [3.938, 5.981, 15.495], [2.555, 2.914, 18.116], [8.77, 8.81, 14.154], [2.404, 1.725, 16.306], [3.968, 3.206, 14.699], [8.672, 5.448, 12.532], [0.345, 7.113, 12.487], [10.928, 3.42, 18.419], [7.696, 3.982, 18.164], [7.5, 5.543, 16.349], [2.687, 7.813, 16.107], [7.75, 8.999, 18.302], [7.755, 0.111, 14.972], [2.862, 9.981, 16.586], [9.174, 1.833, 16.569], [7.932, 2.833, 12.128], [6.743, 6.431, 13.154], [5.804, 0.142, 13.442], [2.407, 5.176, 16.875], [3.962, 0.471, 14.845]]}, "notes_on_the_results": {"known_limit": "Where our DFT code holds a lanthanide's 4f shell in the core, it uses pslibrary's PAW files with an added f projector. That projector was set by agreement with VASP, so a repeat in VASP isn't wholly independent. "}, "run_times": ["melt and quench of 2 cells with the learned potential PET-MAD, 64 runs (164 atoms): 1,963 to 4,196 s each on 4 vCPUs (AMD EPYC, Intel Xeon).", "r²SCAN relaxation in VASP, 128 runs (164 atoms): 984 to 3,728 s each on 16 vCPUs (AMD EPYC, Intel Xeon).", "HSE06 single point in VASP, 4 runs (164 atoms): 1,331 to 1,927 s each on 16 vCPUs (AMD EPYC, Intel Xeon)."]}